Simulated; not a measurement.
{"formula": "Sr8Fe8O23", "space_group": "I4/mmm", "property": "orbital make-up of the electronic states", "method": {"name": "r²SCAN+U (U = 2.5 eV on Fe), with Löwdin's projections of the states", "program": "our DFT code", "known_error": "In our tests on eleven compounds of Cr to Ni, VASP's U, which acts on other orbitals than our DFT code's, gave the d states 1 to 9 points more of the valence edge, in one made the lowest empty state another band's, and moved the d states' centre up by up to 0.4 eV and the anion's p down by up to 0.6 in the five where those were compared, while another choice of orbitals often changes a share by 10 to 60% of itself."}, "notes": ["Our DFT code projects the states on free atoms' orbitals, made orthogonal by Löwdin's method, and our own script averages over energy, so counts and shares are approximate.", "A shell's centre is the mean energy of the middle 80% of its filled states, over all its element's atoms, and its marks are the means around their 10% and 90% points. Its count includes its share of the bonds, so a formally empty shell has one too.", "What a shell has below the lowest energy that is counted, as in the 2s bands of N, O and F, is left out, so its count can be short.", "Energies are from the Fermi level, and states are counted down to −12 eV. A shell may have gaps between its marks, so its centre is a mean and needn't be a level. Weight in a distant band can pull a mark far out, and the centre too.", "The U lowers the filled states of the shell that it acts on and raises the empty ones, so these figures depend on its size.", "Densities of states are of both spins, and are converged to about 5%, except beside narrow peaks and in dips. Those at the Fermi level are averaged over about 0.1 eV, so beside a steep edge they take in its tail.", "The rest of the states lies in shells that aren't named, such as most elements' outer s, or in no orbital, as between the atoms. Most metals' empty p shells aren't projected on, so their neighbours' counts and shares take in part of that weight.", "The empty d shell of Sr is projected on for the shares, and not for the counts.", "The d shell of Sr is wide enough to take in part of the neighbours' states, so its weight at the Fermi level can be too high.", "The remaining notes are on the crystal's structure and ground state.", "r²SCAN+U can choose the wrong magnetic order, or give one to a crystal that really has none."], "caution": "The crystal's structure or ground state is in some doubt; see the notes after the results.", "values": {"filled_shells": {"Fe 3d": {"electrons_per_atom": 5.6, "centre_eV": -5.97, "lower_mark_eV": -7.4, "upper_mark_eV": -2.2}, "O 2p": {"electrons_per_atom": 5.1, "centre_eV": -2.65, "lower_mark_eV": -5.6, "upper_mark_eV": -0.9}}, "states_at_the_fermi_level_per_eV_per_atom": 0.07, "mean_states_per_eV_per_atom_in_ranges_from_the_fermi_level": {"−1.5 to 0 eV": 0.59, "−0.3 to 0 eV": 0.11, "0 to 0.3 eV": 0.053, "0 to 1.5 eV": 0.11}, "shares_at_the_fermi_level_percent": {"O 2p": 72, "Fe 3d": 22, "the rest": 5}, "states_at_the_fermi_level_per_eV_per_atom_of_its_element": {"Sr 4d": 0.002, "Fe 3d": 0.075, "O 2p": 0.085}}, "structure": {"cell": {"a": 10.93, "c": 7.701}, "sites": [["Sr", "8i", 0.2516, 0, 0], ["Sr", "8j", 0.2416, 0.5, 0], ["Fe", "4d", 0, 0.5, 0.25], ["Fe", "4e", 0, 0, 0.2453], ["Fe", "8f", 0.25, 0.25, 0.25], ["O", "2a", 0, 0, 0], ["O", "4c", 0, 0.5, 0], ["O", "8h", 0.2382, 0.2382, 0], ["O", "16k", 0.1241, 0.6241, 0.25], ["O", "16m", 0.119, 0.119, 0.2791]], "relaxed_in": "r²SCAN+U (U = 2.5 eV on Fe)", "starting_structure": "a measured one from the Crystallography Open Database"}, "ground_state": {"method": "r²SCAN+U", "program": "our DFT code", "energy_above_hull_meV_per_atom": 2, "magnetic_order": "ferrimagnetic", "kind_of_order_is_decided_in_this_method": false}, "notes_on_the_results": {"notes": ["Within 1.5 eV of the Fermi level the density of states, per eV and atom and averaged over about 0.1 eV, is highest (1.15) at −1.35 eV. It stays above half of that from −2.68 to −0.83 eV, which reaches beyond those 1.5 eV. Within 1.5 eV of the Fermi level it is lowest (0.051) at +0.15 eV.", "The remaining notes are on the crystal's structure and ground state.", "The magnetic order is undecided, since the states that were compared may fill their orbitals differently.", "The Fe ions lie on a symmetry axis and, by a rough count from the net moment, may have their d level partly filled, and no run started from a Jahn–Teller distortion that alternates from ion to ion. So r²SCAN+U could have missed a gap that needs such a distortion, or an order of the orbitals or charges.", "In its magnetic order, a distortion shifts atoms by up to 0.02 Å, which is averaged out in the structure that is given.", "The electrons with a U may settle in several states, and this is the lowest that a search found in this cell.", "The crystal comes out as a metal with its U, which suits insulators: a U favours moments, and an order of charges or orbitals that would open a gap can be missed."]}, "run_times": {"this_property": ["Our DFT code, r²SCAN+U single point with density of states, 2 runs (39 atoms, 6×6×6 k-mesh, 11×11×11 k-mesh for the density of states, spin-polarised): 11 to 19 min each on 16 vCPUs (AMD EPYC).", "Of these, the runs added for the analysis of the shells (methods run: r²SCAN+U) used 5.0 vCPU-hours.", "Of these, the runs added for the analysis of the Fermi level (methods run: r²SCAN+U) used 2.9 vCPU-hours.", "A calculation may also rest on runs that weren't added for it."]}}